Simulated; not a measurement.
{"series": "Guests in place of Al at the coincidence interface of RuAl(110) with N-terminated TiN(111)", "what_changes": "the guest", "about": "These values are gathered from the members' own records, and the series may have further members that aren't given here. A pair of members is compared in the methods that have both. The methods disagree on it if two put it in opposite orders, each by more than any stated margin, and it's otherwise too close to tell if one is within that margin. Signs are counted likewise. A percentage is null where the mean size is within the margin. Agreement between methods doesn't show that they're right.", "quantities": [{"quantity": "segregation energy, in eV: the guest's lowest form at the interface less its lowest in the bulk, so negative where it's bound", "methods_and_checks": [{"for": ["Si in place of Al", "P in place of Al", "S in place of Al", "Cl in place of Al", "Ti in place of Al", "Cu in place of Al", "Ru in place of Al", "W in place of Al"], "about": "r²SCAN relaxations, from a learned potential's search, with the other methods as single points on those structures, scaled to their own lattices. They're at 0 K, with one guest in a small periodic cell. A guest is kept to its named sort of site, in the bulk too, though it may prefer another. In our tests on 6 cases at interfaces, twice the area moved the lowest segregation energy by 0.04 eV on average (8% of the mean size, and at most 0.11 eV), and the change in the work of separation by 0.07 eV on average (8% of the mean size, and at most 0.18 eV). Harder searches on other potentials found a form over 0.05 eV lower, in the bulk or at the interface, in none of 20 random cases, and on the faces in 4 of 20. None of those tests had a compound wire or SiO2. Too few measurements could be compared to pass or fail our segregation energies at interfaces. Against the only one, a loosely measured enthalpy at Al's interface with Al₂O₃, r²SCAN bound the guest too weakly, by 57% of the measured size."}, {"for": ["Mn in place of Al", "Co in place of Al"], "about": "r²SCAN relaxations, from a learned potential's search, with the other methods as single points on those structures, scaled to their own lattices. They're at 0 K, with one guest in a small periodic cell. A guest is kept to its named sort of site, in the bulk too, though it may prefer another. In our tests on 6 cases at interfaces, twice the area moved the lowest segregation energy by 0.04 eV on average (8% of the mean size, and at most 0.11 eV), and the change in the work of separation by 0.07 eV on average (8% of the mean size, and at most 0.18 eV). Harder searches on other potentials found a form over 0.05 eV lower, in the bulk or at the interface, in none of 20 random cases, and on the faces in 4 of 20. None of those tests had a compound wire or SiO2. Too few measurements could be compared to pass or fail our segregation energies at interfaces. Against the only one, a loosely measured enthalpy at Al's interface with Al₂O₃, r²SCAN bound the guest too weakly, by 57% of the measured size."}], "members": [{"member": "Si in place of Al", "r²SCAN": 0.02, "PBEsol": 0.03, "RPBE": 0.02}, {"member": "P in place of Al", "r²SCAN": 0.03, "PBEsol": 0.04, "RPBE": 0.02}, {"member": "S in place of Al", "note": "In PBEsol, at the interface, there's no value. Another form or spin state lies over 0.05 eV below r²SCAN's lowest there, in that method.", "r²SCAN": -0.25, "RPBE": -0.4}, {"member": "Cl in place of Al", "r²SCAN": -1.31, "PBEsol": -1.09, "RPBE": -1.3}, {"member": "Ti in place of Al", "r²SCAN": -0.8, "PBEsol": -0.85, "RPBE": -0.76}, {"member": "Mn in place of Al", "r²SCAN": -0.15}, {"member": "Co in place of Al", "r²SCAN": -0.05, "PBEsol": -0.17, "RPBE": -0.12}, {"member": "Cu in place of Al", "r²SCAN": -0.26, "PBEsol": -0.18, "RPBE": -0.2}, {"member": "Ru in place of Al", "r²SCAN": -0.12, "PBEsol": -0.18, "RPBE": -0.15}, {"member": "W in place of Al", "r²SCAN": 0.06, "PBEsol": 0.04, "RPBE": 0.03}], "agreement": {"margin": 0.05, "RPBE against r²SCAN": {"on_each_member's_sign": {"agree": 5, "disagree": 0, "too_close_to_tell": 4}, "on_each_pair's_order": {"agree": 30, "disagree": 0, "too_close_to_tell": 6}, "mean_difference": -0.02, "mean_absolute_difference_as_percent_of_the_mean_size": 13.8, "mean_absolute_difference_in_changes_between_members_as_percent_of_their_mean_size": 14.7}, "PBEsol against r²SCAN": {"on_each_member's_sign": {"agree": 4, "disagree": 0, "too_close_to_tell": 4}, "on_each_pair's_order": {"agree": 22, "disagree": 0, "too_close_to_tell": 6}, "mean_difference": 0.00875, "mean_absolute_difference_as_percent_of_the_mean_size": 21.5, "mean_absolute_difference_in_changes_between_members_as_percent_of_their_mean_size": 22.5}}}, {"quantity": "change in the ideal work of separation, in eV for each guest, when the interface is parted into two free faces, with the guest on the face of the wire", "methods_and_checks": [{"for": ["Si in place of Al", "P in place of Al", "S in place of Al", "Cl in place of Al", "Ti in place of Al", "Cu in place of Al", "Ru in place of Al", "W in place of Al"], "about": "r²SCAN relaxations, from a learned potential's search, with the other methods as single points on those structures, scaled to their own lattices. They're at 0 K, with one guest in a small periodic cell. A guest is kept to its named sort of site, in the bulk too, though it may prefer another. In our tests on 6 cases at interfaces, twice the area moved the lowest segregation energy by 0.04 eV on average (8% of the mean size, and at most 0.11 eV), and the change in the work of separation by 0.07 eV on average (8% of the mean size, and at most 0.18 eV). Harder searches on other potentials found a form over 0.05 eV lower, in the bulk or at the interface, in none of 20 random cases, and on the faces in 4 of 20. None of those tests had a compound wire or SiO2. This sort missed its lab check, of the sign of a guest's effect on adhesion. With the guest in the lowest form that counted on either face, r²SCAN (in some cases r²SCAN+rVV10) had the right sign in 12 of 13 cases where it lowers a measured adhesion, and in 6 of 11 where it raises one (3 of 11 before we found values on oxides' faces unsound, and stopped counting them). With the guest kept on the wire's face those were 9 of 13 and 9 of 11. Most of the measurements are loose, and a bare face can be far more reactive than a real one."}, {"for": ["Mn in place of Al", "Co in place of Al"], "about": "r²SCAN relaxations, from a learned potential's search, with the other methods as single points on those structures, scaled to their own lattices. They're at 0 K, with one guest in a small periodic cell. A guest is kept to its named sort of site, in the bulk too, though it may prefer another. In our tests on 6 cases at interfaces, twice the area moved the lowest segregation energy by 0.04 eV on average (8% of the mean size, and at most 0.11 eV), and the change in the work of separation by 0.07 eV on average (8% of the mean size, and at most 0.18 eV). Harder searches on other potentials found a form over 0.05 eV lower, in the bulk or at the interface, in none of 20 random cases, and on the faces in 4 of 20. None of those tests had a compound wire or SiO2. This sort missed its lab check, of the sign of a guest's effect on adhesion. With the guest in the lowest form that counted on either face, r²SCAN (in some cases r²SCAN+rVV10) had the right sign in 12 of 13 cases where it lowers a measured adhesion, and in 6 of 11 where it raises one (3 of 11 before we found values on oxides' faces unsound, and stopped counting them). With the guest kept on the wire's face those were 9 of 13 and 9 of 11. Most of the measurements are loose, and a bare face can be far more reactive than a real one."}], "members": [{"member": "Si in place of Al", "note": "In r²SCAN, on the faces, the cell without the guest is magnetic, which may be an artefact.", "r²SCAN": -0.12, "PBEsol": -0.06, "RPBE": -0.12}, {"member": "P in place of Al", "note": "In r²SCAN, on the faces, the cell without the guest is magnetic, which may be an artefact.", "r²SCAN": -0.68, "PBEsol": -0.55, "RPBE": -0.65}, {"member": "S in place of Al", "note": "In PBEsol, at the interface, there's no value. Another form or spin state lies over 0.05 eV below r²SCAN's lowest there, in that method. In r²SCAN, on the faces, the cell without the guest is magnetic, which may be an artefact. In r²SCAN, on the faces, the final single point has forces of up to 0.30 eV/Å, so the form may lie somewhat lower.", "r²SCAN": -1.14, "RPBE": -0.99}, {"member": "Cl in place of Al", "note": "In r²SCAN, on the faces, the cell without the guest is magnetic, which may be an artefact. In r²SCAN, on the faces, the final single point has forces of up to 0.27 eV/Å, so the form may lie somewhat lower.", "r²SCAN": -2.42, "PBEsol": -2.06, "RPBE": -2.41}, {"member": "Ti in place of Al", "note": "In r²SCAN, on the faces, the cell without the guest is magnetic, which may be an artefact. In r²SCAN, on the faces, the final single point has forces of up to 0.28 eV/Å, so the form may lie somewhat lower.", "r²SCAN": 0.75, "PBEsol": 0.81, "RPBE": 0.71}, {"member": "Mn in place of Al", "r²SCAN": 0.09}, {"member": "Co in place of Al", "note": "In r²SCAN, on the faces, the cell without the guest is magnetic, which may be an artefact.", "r²SCAN": 0.05, "PBEsol": 0.15, "RPBE": 0.12}, {"member": "Cu in place of Al", "note": "In r²SCAN, on the faces, the cell without the guest is magnetic, which may be an artefact. In r²SCAN, on the faces, the final single point has forces of up to 0.31 eV/Å, so the form may lie somewhat lower.", "r²SCAN": 0.0, "PBEsol": 0.0, "RPBE": -0.09}, {"member": "Ru in place of Al", "note": "In r²SCAN, on the faces, the cell without the guest is magnetic, which may be an artefact.", "r²SCAN": 0.03, "PBEsol": 0.1, "RPBE": 0.08}, {"member": "W in place of Al", "note": "In r²SCAN, on the faces, the cell without the guest is magnetic, which may be an artefact.", "r²SCAN": -0.11, "PBEsol": -0.1, "RPBE": -0.08}], "agreement": {"margin": 0.05, "RPBE against r²SCAN": {"on_each_member's_sign": {"agree": 6, "disagree": 0, "too_close_to_tell": 3}, "on_each_pair's_order": {"agree": 30, "disagree": 0, "too_close_to_tell": 6}, "mean_difference": 0.0233, "mean_absolute_difference_as_percent_of_the_mean_size": 8.9, "mean_absolute_difference_in_changes_between_members_as_percent_of_their_mean_size": 7.9}, "PBEsol against r²SCAN": {"on_each_member's_sign": {"agree": 5, "disagree": 0, "too_close_to_tell": 3}, "on_each_pair's_order": {"agree": 24, "disagree": 0, "too_close_to_tell": 4}, "mean_difference": 0.0987, "mean_absolute_difference_as_percent_of_the_mean_size": 19.0, "mean_absolute_difference_in_changes_between_members_as_percent_of_their_mean_size": 12.3}}}, {"quantity": "change in the ideal work of separation, in eV for each guest, when the interface is parted into two free faces, with the guest on the face of the other material", "methods_and_checks": [{"for": ["S in place of Al", "Cl in place of Al", "Ti in place of Al", "Cu in place of Al"], "about": "r²SCAN relaxations, from a learned potential's search, with the other methods as single points on those structures, scaled to their own lattices. They're at 0 K, with one guest in a small periodic cell. A guest is kept to its named sort of site, in the bulk too, though it may prefer another. In our tests on 6 cases at interfaces, twice the area moved the lowest segregation energy by 0.04 eV on average (8% of the mean size, and at most 0.11 eV), and the change in the work of separation by 0.07 eV on average (8% of the mean size, and at most 0.18 eV). Harder searches on other potentials found a form over 0.05 eV lower, in the bulk or at the interface, in none of 20 random cases, and on the faces in 4 of 20. None of those tests had a compound wire or SiO2. This sort missed its lab check, of the sign of a guest's effect on adhesion. With the guest in the lowest form that counted on either face, r²SCAN (in some cases r²SCAN+rVV10) had the right sign in 12 of 13 cases where it lowers a measured adhesion, and in 6 of 11 where it raises one (3 of 11 before we found values on oxides' faces unsound, and stopped counting them). With the guest kept on the wire's face those were 9 of 13 and 9 of 11. Most of the measurements are loose, and a bare face can be far more reactive than a real one."}, {"for": ["Mn in place of Al"], "about": "r²SCAN relaxations, from a learned potential's search, with the other methods as single points on those structures, scaled to their own lattices. They're at 0 K, with one guest in a small periodic cell. A guest is kept to its named sort of site, in the bulk too, though it may prefer another. In our tests on 6 cases at interfaces, twice the area moved the lowest segregation energy by 0.04 eV on average (8% of the mean size, and at most 0.11 eV), and the change in the work of separation by 0.07 eV on average (8% of the mean size, and at most 0.18 eV). Harder searches on other potentials found a form over 0.05 eV lower, in the bulk or at the interface, in none of 20 random cases, and on the faces in 4 of 20. None of those tests had a compound wire or SiO2. This sort missed its lab check, of the sign of a guest's effect on adhesion. With the guest in the lowest form that counted on either face, r²SCAN (in some cases r²SCAN+rVV10) had the right sign in 12 of 13 cases where it lowers a measured adhesion, and in 6 of 11 where it raises one (3 of 11 before we found values on oxides' faces unsound, and stopped counting them). With the guest kept on the wire's face those were 9 of 13 and 9 of 11. Most of the measurements are loose, and a bare face can be far more reactive than a real one."}], "members": [{"member": "S in place of Al", "note": "In PBEsol, at the interface, there's no value. Another form or spin state lies over 0.05 eV below r²SCAN's lowest there, in that method. In r²SCAN, on the faces, the cell without the guest is magnetic, which may be an artefact. In r²SCAN, on the faces, the final single point has forces of up to 0.30 eV/Å, so the form may lie somewhat lower.", "r²SCAN": 2.28, "RPBE": 2.19}, {"member": "Cl in place of Al", "note": "In r²SCAN, on the faces, the cell without the guest is magnetic, which may be an artefact. In r²SCAN, on the faces, the final single point has forces of up to 0.27 eV/Å, so the form may lie somewhat lower.", "r²SCAN": -1.82, "PBEsol": -0.8, "RPBE": -1.98}, {"member": "Ti in place of Al", "note": "In r²SCAN, on the faces, the cell without the guest is magnetic, which may be an artefact. In r²SCAN, on the faces, the final single point has forces of up to 0.28 eV/Å, so the form may lie somewhat lower.", "r²SCAN": 0.51, "PBEsol": 0.1, "RPBE": 0.6}, {"member": "Mn in place of Al", "r²SCAN": 0.64}, {"member": "Cu in place of Al", "note": "In r²SCAN, on the faces, the cell without the guest is magnetic, which may be an artefact. In r²SCAN, on the faces, the final single point has forces of up to 0.31 eV/Å, so the form may lie somewhat lower.", "r²SCAN": 0.95, "PBEsol": 0.91, "RPBE": 1.01}], "agreement": {"margin": 0.05, "all methods": {"on_each_member's_sign": {"agree": 4, "disagree": 0}, "on_each_pair's_order": {"agree": 6, "disagree": 0}}, "RPBE against r²SCAN": {"on_each_member's_sign": {"agree": 4, "disagree": 0}, "on_each_pair's_order": {"agree": 6, "disagree": 0}, "mean_difference": -0.025, "mean_absolute_difference_as_percent_of_the_mean_size": 7.2, "mean_absolute_difference_in_changes_between_members_as_percent_of_their_mean_size": 7.1}, "PBEsol against r²SCAN": {"on_each_member's_sign": {"agree": 3, "disagree": 0}, "on_each_pair's_order": {"agree": 3, "disagree": 0}, "mean_difference": 0.19, "mean_absolute_difference_as_percent_of_the_mean_size": 44.8, "mean_absolute_difference_in_changes_between_members_as_percent_of_their_mean_size": 51.6}}}]}